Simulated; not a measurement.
{"formula": "PtSn", "space_group": "P6_3/mmc", "property": "relaxed structure and ground state", "method": {"name": "PBEsol", "program": "VASP 6.6.1", "in_general": "The crystal is relaxed with density functional theory in VASP, a plane-wave PAW code, using PBEsol, a GGA functional, with spin. DFT starts from a learned potential's guess (PET-MAD or PET-OMat) where that lies near the starting structure, and from the starting structure too where the guess goes far. A few collinear magnetic orders are tried wherever a moment survives, and the relaxation keeps the starting symmetry unless such an order lowers it. All this is at 0 K, for perfectly ordered crystals, without zero-point energy, spin–orbit coupling, a Hubbard U or long-range dispersion forces. VASP gives the energies, forces and stresses, and our own optimiser moves the atoms and the cell, with the stress corrected for the finite cutoff."}, "values": {"volume_Å3_per_atom": 20.02, "density_g_per_cm3": 13.02, "formation_energy_eV_per_atom": -0.588, "band_gap_eV": 0.0, "magnetic_order": "none"}, "structure": {"cell": {"a": 4.123, "c": 5.438}, "sites": [["Pt", "2a", 0, 0, 0], ["Sn", "2c", "1/3", "2/3", 0.25]], "relaxed_in": "PBEsol", "starting_structure": "a measured one from the Crystallography Open Database", "before_relaxation": {"space_group": "P6_3/mmc", "cell": {"a": 4.108, "c": 5.45}, "sites": [["Pt", "2a", 0, 0, 0], ["Sn", "2c", "1/3", "2/3", 0.25]]}}, "measured": ["Measured at an unlisted temperature: a = 4.108 Å and c = 5.450 Å (Durussel et al., Journal of Alloys and Compounds 215, 175, 1994; COD 1539840). The relaxed volume is 0.5% larger."], "notes_on_the_results": {"notes": ["Relaxed PtSn: space group P6_3/mmc, 4 atoms in the primitive cell, 20.02 Å³ per atom, 13.02 g/cm³", "Neighbours: Pt has 2 Pt at 2.72 Å and 6 Sn at 2.74 Å. Sn has 6 Pt at 2.74 Å. The shortest Sn–Sn distance is 3.61 Å.", "Formation energy: −0.588 eV per atom, from fcc Pt (space group Fm-3m) and white Sn (space group I4_1/amd; PBEsol puts this form 30 meV per atom lower than grey Sn).", "Magnetism: no moments. No lower state came from starting with parallel spins.", "Band gap (PBEsol): none, so it is a metal. The density of states at the Fermi level, averaged over about 0.1 eV, is 0.36 per eV per atom."]}, "run_times": {"this_calculation": ["VASP, PBEsol single point, 3 runs (4 atoms, light settings): from 15 s (100 k-points, spin-polarised) to 29 s (384 k-points, spin-polarised) on 16 vCPUs (AMD EPYC), summing to 60 s.", "The learned potential PET-OMat, finite-difference Hessian to precondition DFT's relaxation, 2 runs (4 atoms): 8 to 14 s each on 4 vCPUs.", "VASP, PBEsol relaxation, 2 runs (4 atoms): 39 s (294 k-points, 3 steps) and 95 s (1,690 k-points, 4 steps) on 16 vCPUs (AMD EPYC).", "VASP, PBEsol single point with band energies (4 atoms, 700 k-points, bands at 146 k-points): 45 s on 16 vCPUs (AMD EPYC).", "Together these used 65 vCPU-minutes."]}}